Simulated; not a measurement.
{"formula": "Hf2PdAl3", "space_group": "P6_3/mmc", "property": "relaxed structure and formation energy", "method": {"name": "r²SCAN", "program": "dft", "known_error": "On alloys and other crystals with few anions or none in our tests, it missed measured formation enthalpies by 0.05 eV per atom and volumes by 1.5% on average. Its competing phases and elements may have used any of our builds. Put on one zero, their energies agreed within 0.13 meV per atom in nine of ten, but about one magnetic run in fifty ended in another state."}, "notes": ["A learned potential took the relaxation's first steps, and DFT finished it. No distortion of lower symmetry was looked for, except any that an order of spins or orbitals brings, so the crystal may be unstable against one.", "The values with spin–orbit coupling rest on a further run, with no atom moved and the spins started along c. All the others leave it out.", "The hull is built from a list of measured and predicted phases of these elements, in the same method. Most of those were relaxed by a learned potential and then loosely by DFT, which in a few left the potential's cell as it was.", "In our tests the cohesive energies of 22 transition metals missed by 0.4 eV per atom on average, and a compound carries its elements' errors in proportion.", "The states at the Fermi level are averaged over about 0.1 eV.", "The formation energy is relative to hcp Hf, fcc Pd (ferromagnetic in r²SCAN, unlike the real metal; the moments lower that metal by about 10 meV per Pd atom) and fcc Al.", "The relaxed crystal is itself among the listed phases, one from the Materials Project."], "caution": "Some of these results are doubtful; see the notes after them.", "values": {"formation_energy_eV_per_atom": -0.684, "energy_above_hull_meV_per_atom": 0, "cohesive_energy_eV_per_atom": 5.28, "band_gap_eV": 0.0, "states_at_fermi_level_per_eV_per_atom": 0.59, "unenhanced_sommerfeld_coefficient_mJ_per_K2_per_mol_of_atoms": 1.4, "density_g_per_cm3": 8.93, "volume_Å3_per_atom": 16.88, "magnetic_order": "ferromagnetic", "kind_of_order_is_decided_in_this_method": false, "net_moment_μB_per_formula_unit": 1.29, "formation_energy_with_spin_orbit_eV_per_atom": -0.684, "band_gap_with_spin_orbit_eV": 0.0, "states_at_fermi_level_with_spin_orbit_per_eV_per_atom": 0.62, "dimensions_of_bonding": 3, "is_polar": false, "nearest_neighbours_Å": {"Pd–Al": 2.6, "Hf–Al": 3.04}, "neighbours": {"Hf": "9 Al (3 at 3.04 and 6 at 3.06 Å), 4 Hf (1 at 3.04 and 3 at 3.26 Å) and 3 Pd at 3.11 Å", "Pd": "6 Al at 2.60 Å and 6 Hf at 3.11 Å [icosahedron]", "Al": "2 Pd at 2.60 Å, 4 Al (2 at 2.61 and 2 at 2.70 Å) and 6 Hf (2 at 3.04 and 4 at 3.06 Å) [icosahedron]"}, "lowest_mixture_of_other_formulas": [{"formula": "Hf6Pd7Al16", "space_group": "Fm-3m", "share_of_atoms": 0.396, "formation_energy_eV_per_atom": -0.75, "structure_is_from": "the Materials Project"}, {"formula": "Hf6Al7", "space_group": "R-3m", "share_of_atoms": 0.391, "formation_energy_eV_per_atom": -0.489, "structure_is_from": "Alexandria"}, {"formula": "HfPdAl", "space_group": "P-62c", "share_of_atoms": 0.213, "formation_energy_eV_per_atom": -0.77, "structure_is_by_analogy": true}], "energy_above_that_mixture_meV_per_atom": -31}, "structure": {"cell": {"a": 5.304, "c": 8.315}, "sites": [["Hf", "4f", "1/3", "2/3", 0.0672], ["Pd", "2a", 0, 0, 0], ["Al", "6h", 0.8304, 0.6608, 0.25]], "relaxed_in": "r²SCAN", "before_relaxation": {"source": "a calculated one from the Materials Project", "space_group": "P6_3/mmc", "cell": {"a": 5.295, "c": 8.316}, "sites": [["Hf", "4f", "1/3", "2/3", 0.0672], ["Pd", "2a", 0, 0, 0], ["Al", "6h", 0.8305, 0.661, 0.25]]}}, "notes_on_the_results": {"notes": ["Another structure of this formula, one from Alexandria in space group R-3m, lies 3 meV per atom above the crystal, which counts as a tie, and has nearly the same volume.", "The magnetic order is undecided, since the lowest states are too close to rank with confidence. DFT often gives a metal weak moments that the real one lacks, so this one's may not be real."]}, "run_times": {"relaxation_and_ground_state": ["The learned potential PET-MAD, first guess at the structure, which DFT may not use (12 atoms): 11 s on 4 vCPUs (Intel Xeon).", "r²SCAN single point, 4 runs (12 atoms): from 9 s (320 k-points, light settings) to 27 s (320 k-points, spin-polarised, light settings) on 4 vCPUs (AMD EPYC), summing to 69 s.", "r²SCAN single point, 5 runs (spin-polarised): from 15 s (12 atoms, 600 k-points) to 2.0 min (24 atoms, 300 k-points) on 16 vCPUs (AMD EPYC), summing to 4.1 min.", "r²SCAN relaxation, 2 runs (spin-polarised): 15 s (12 atoms, 245 k-points, 5 steps) and 36 s (24 atoms, 90 k-points, 4 steps) on 16 vCPUs (AMD EPYC).", "r²SCAN single point (12 atoms, 320 k-points, spin-polarised, light settings): 70 s on 4 vCPUs (AMD EPYC).", "r²SCAN single point, 3 runs (spin-polarised, light settings): from 39 s to 59 s (both of those: 24 atoms, 160 k-points) on 16 vCPUs (AMD EPYC), summing to 2.5 min.", "r²SCAN single point with band energies (12 atoms, 600 k-points, bands at 112 k-points, spin-polarised): 24 s on 16 vCPUs (AMD EPYC).", "r²SCAN single point with density of states (12 atoms, 144 k-points, 1,152-point k-mesh for the density of states, spin-polarised): 15 s on 16 vCPUs (AMD EPYC).", "r²SCAN+SOC single point with density of states (12 atoms, 144 k-points, 1,152-point k-mesh for the density of states): 36 s on 16 vCPUs (AMD EPYC).", "Together these used 2.5 vCPU-hours."]}}